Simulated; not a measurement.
{"formula": "Ba2AgIn3", "space_group": "Cm", "property": "magnetic moments under pressure", "method": {"name": "r²SCAN, from cells of slightly less and more volume with the shape and atoms relaxed, at 0 K", "program": "dft", "known_error": "In our tests of r²SCAN on three strongly magnetic metals, the net moment's fall with pressure was within 12% of the measured one in two of them, but three times too small in YFe₂, and in 29 crystals whose d ln m/d ln V was 1 or more, another meta-GGA found no magnetic order in half, and typically differed by a factor of two in the rest."}, "caution": "The crystal's structure or ground state is in some doubt; see the notes after the results.", "values": {"log_moment_slope_with_log_volume": -3.43, "hydrostatic_bulk_modulus_GPa": 33.6}, "structure": {"cell": {"a": 12, "b": 5.118, "c": 8.471, "beta": 132.93}, "sites": [["Ba", "2a", 0, 0, 0], ["Ba", "2a", 0.0942, 0, 0.6003], ["Ag", "2a", 0.3826, 0, 0.5792], ["In", "2a", 0.3874, 0, 0.2008], ["In", "2a", 0.7058, 0, 0.0212], ["In", "2a", 0.7192, 0, 0.4045]], "relaxed_in": "r²SCAN", "starting_structure": "a calculated one from the Alexandria database"}, "ground_state": {"method": "r²SCAN", "program": "dft", "energy_above_hull_meV_per_atom": 32, "magnetic_order": "ferromagnetic", "kind_of_order_is_decided_in_this_method": false}, "notes_on_the_results": {"notes": ["With 2% less and more volume (steps of 0.02 in ln V), and the shape and atoms relaxed, in the same magnetic order, the pressure changes by +0.70 and −0.64 GPa, which is a bulk modulus of 33.6 GPa. Each 1% of volume changes a by 0.41%, b by 0.21% and c by 0.35%, and the angles too.", "The integral of the spin density's size, which is 0.07 μB per atom, changes by +6.78% when squeezed and by −6.95% when stretched, so d ln m/d ln V is −3.43. The net moment changes by +0.028 and −0.029 μB per formula unit.", "The remaining notes are on the crystal's structure and ground state.", "The magnetic order is undecided, since a rougher run with opposed spins, which are slight within the atomic spheres, ended near or below parallel spins and wasn't followed up. DFT often gives a metal weak moments that the real one lacks, so this one's may not be real."]}, "run_times": {"this_property": ["r²SCAN relaxation in a fixed cell, 7 runs (6 atoms, 500 k-points, spin-polarised): from 51 s (3 steps) to 84 s (4 steps) on 16 vCPUs (AMD EPYC), summing to 7.5 min."]}}